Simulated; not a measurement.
{"material": "amorphous Ti₅₇Te₄₃ oxide", "nominal_atomic_percent": {"O": 66.67, "Te": 14.33, "Ti": 19.0}, "how_its_cells_were_made": "The learned potential PET-MAD-S 1.6 cooled 6 melts of about 100 atoms (starting temperature 2800 to 3400 K) at 62 to 75 K/ps, with its pressure corrected to DFT's, to 45% of their starting temperature, and then to 300 K in a few ps. VASP, in r²SCAN+rVV10 without spin, then relaxed each glass's atoms and volume at 0 K. Springs kept the hot anions from pairing. So fast a quench leaves more disorder than a real glass has, and the composition may really crystallise or unmix.", "cell": "Number 3 of 6. One cell's values scatter about the glass's.", "atoms_in_the_cell": {"O": 68, "Te": 15, "Ti": 19}, "structure": {"method": "A learned potential's quench, last relaxed in r²SCAN+rVV10 by our DFT code.", "cubic_cell_side_angstrom": 11.083, "positions_angstrom": {"O": [[9.27, 7.53, 7.06], [4.47, 5.83, 10.81], [2.72, 0.49, 2.29], [3.32, 8.77, 9.9], [6.84, 9.53, 4.0], [4.47, 8.9, 5.58], [7.59, 5.11, 1.89], [10.04, 0.95, 10.01], [7.03, 5.54, 7.04], [2.01, 9.34, 1.11], [8.61, 3.04, 8.7], [9.01, 5.89, 8.87], [6.87, 4.65, 9.96], [3.24, 0.66, 5.14], [6.84, 1.04, 7.66], [6.86, 4.73, 4.53], [8.83, 7.48, 1.44], [0.78, 5.06, 4.35], [1.54, 9.59, 3.75], [5.1, 5.47, 2.22], [2.36, 9.4, 6.36], [0.46, 7.3, 2.81], [9.94, 9.23, 3.52], [8.07, 0.17, 2.7], [9.34, 9.94, 5.82], [2.06, 6.87, 0.4], [8.54, 9.54, 10.86], [1.91, 2.61, 3.76], [8.82, 2.24, 1.04], [10.84, 4.13, 9.04], [7.91, 10.01, 8.26], [3.64, 3.14, 8.53], [5.76, 0.53, 1.83], [7.04, 2.38, 3.16], [10.56, 1.0, 3.84], [2.34, 4.87, 1.77], [1.49, 8.3, 8.32], [1.98, 5.31, 8.39], [8.51, 7.06, 4.16], [7.9, 0.75, 5.16], [2.6, 6.42, 5.97], [6.01, 9.25, 10.38], [9.8, 1.18, 7.21], [0.75, 2.42, 1.23], [5.0, 2.5, 6.31], [4.22, 9.67, 3.16], [6.69, 7.03, 11.03], [4.79, 1.03, 9.03], [0.18, 7.63, 5.42], [10.21, 3.35, 3.16], [6.93, 8.14, 6.23], [0.57, 10.05, 9.7], [2.54, 3.68, 6.07], [5.98, 3.32, 1.01], [3.04, 7.02, 3.41], [6.93, 0.89, 10.5], [2.66, 10.81, 8.32], [10.59, 11.0, 1.49], [4.62, 7.32, 8.37], [10.96, 8.67, 0.46], [5.16, 9.87, 7.99], [4.56, 3.13, 3.7], [4.36, 8.03, 1.11], [0.28, 6.7, 9.81], [10.6, 5.29, 0.96], [9.5, 4.58, 5.78], [1.12, 1.85, 8.46], [2.74, 1.51, 10.89]], "Te": [[3.32, 5.09, 7.1], [8.76, 4.35, 10.03], [6.41, 0.54, 3.71], [5.54, 2.53, 8.15], [1.2, 5.14, 0.22], [7.3, 8.63, 0.85], [0.04, 5.82, 8.15], [1.02, 10.04, 7.69], [5.87, 8.07, 4.66], [7.61, 7.21, 7.84], [3.75, 10.04, 1.34], [7.78, 4.05, 6.05], [0.29, 3.24, 4.63], [2.61, 2.25, 1.66], [9.19, 6.0, 2.57]], "Ti": [[4.78, 7.64, 10.23], [3.73, 8.92, 7.85], [6.43, 10.73, 9.12], [10.39, 2.08, 8.68], [10.21, 10.38, 10.93], [1.35, 8.35, 10.38], [2.81, 1.53, 9.11], [3.02, 10.0, 4.65], [8.35, 0.15, 6.91], [1.46, 6.71, 4.41], [3.53, 6.4, 1.82], [10.26, 1.81, 2.01], [3.56, 2.44, 5.05], [6.99, 1.71, 1.01], [6.04, 5.21, 0.45], [0.41, 9.01, 2.35], [9.31, 10.86, 4.08], [6.09, 3.95, 3.02], [9.58, 8.14, 5.22]]}}, "density": {"method": "The volume that VASP's r²SCAN+rVV10 gave after the learned potential's quench.", "known_error": "It was 4% from the measured density (root mean square) in 45 oxide glasses and dense films.", "g_per_cm3": 4.77}, "thermal_conductivity": {"method": "Calculated by the harmonic theory of Allen and Feldman, in r²SCAN+rVV10 without spin, by our plane-wave PAW DFT code. That relaxed the cell's atoms again at its volume, to 0.003 eV/Å, and found its force constants by perturbation theory, at 500 eV and Γ. They were interpolated to 4×4×4 wavevectors, with the long-ranged forces of the Born charges. A mode's diffusivity sums its couplings to the others by the heat flux, and we gave that sum's delta function a Gaussian's standard deviation of 1.1 meV, which is four spacings of the lower half of the modes. The modes have Bose–Einstein statistics, and the structure is frozen at every temperature. Anharmonicity, the long free paths of sound waves, any electrons' heat and a film's interfaces are left out.", "known_error": "It usually reads low, and it failed its check on films. For about 55 bulk oxide glasses at room temperature, it gave a median 0.8 of the measured value, and 0.65 to 1.1 for eight in ten. About a quarter of those were measured as diffusivities, which we multiplied by our own heat capacities. For 19 oxide and nitride films the median was 0.8 too, but that range was 0.5 to 1.6, and it predicted the changes between one laboratory's films no better than assuming none. In–Zn and In–Ga–Zn oxides read 0.45 to 0.75, and no oxide of Hf or Zr could be checked. Other temperatures are nearly unchecked, and the cold values can be much lower still, as Si₃N₄'s was at 100 K.", "at_300_k_w_per_m_k": 0.756, "along_x_y_and_z_at_300_k_w_per_m_k": [0.767, 0.74, 0.762], "by_temperature_w_per_m_k": {"100 K": 0.369, "150 K": 0.516, "200 K": 0.622, "250 K": 0.7, "300 K": 0.756, "400 K": 0.829, "500 K": 0.87, "600 K": 0.895}}, "dielectric_response": {"method": "Perturbation theory in r²SCAN+rVV10 by our DFT code, on a shifted 2×2×2 mesh, with the ions' part from the harmonic modes at Γ. One soft mode can dominate that part in a cell.", "known_error": "These weren't themselves checked against measurements. In 356 oxide cells both constants were a median 2% above those of a method in VASP, whose static constant erred by about 25% against measured oxides. That one was 1.6 to 1.8 times too high for five of nine films with much La or Zr, and only 0.4 to 0.6 of the four highest measured constants, those of Nb₂O₅, SrTa₂O₆, LaLuO₃ and a bismuth borate.", "electronic_dielectric_constant": 5.08, "static_dielectric_constant": 23.2, "mean_born_charges_e": {"O": -2.47, "Te": 4.55, "Ti": 5.25}}, "run_times": ["r²SCAN+rVV10 relaxation, perturbation theory with a field and Allen–Feldman sums in our DFT code (102 atoms): 754 s on 16 vCPUs (AMD EPYC)."]}